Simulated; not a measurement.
{"fragment": "SiHCl3", "formula": "SiHCl3", "covered_by": "Mo*, 24 in the cell, or 17.7 a nm²", "face": "Mo₃Si(110)", "about": "Part of a network of reactions for the thermal atomic layer deposition of Mo3Si on itself. The slab was cut from the crystal at rev-vdW-DF2's lattice (a = 4.891 Å), and is 6.7 Å thick, with its lowest 44% of atoms held and Si outermost. In rev-vdW-DF2 it had the lowest surface energy of 15 endings of 5 low-index faces that aren't polar, each in its smallest cell, at chemical potentials midway between those of the film's equilibria with its two neighbouring solids. In rev-vdW-DF2's tests of this slab with Cl, CO and an adatom, a finer k-mesh than the energies' moved an energy of adsorption by up to 0.008 eV (0.5%), a wider cell (where the site was the same) by 0.005 eV (0.3%), and more held layers by 0.05 eV (3.1%), where the percentages are of those energies' mean size.", "method": "Plane-wave PAW DFT in our DFT code. rev-vdW-DF2 made the structures and vibrations, from starts that learned potentials proposed, and r²SCAN+rVV10, optB88-vdW and RPBE are single points on those structures. optB88-vdW is close kin to rev-vdW-DF2, so their agreement shows little. RPBE has no dispersion, so it binds large fragments too weakly, to the slab and to each other. A star marks what is adsorbed. Energies are electronic, with no zero-point energy unless they say so. PET-MAD ran with D3 dispersion. The slab is Mo48Si24, with its lowest 32 atoms held, in a cell of 1.35 nm² by 27.5 Å, with a dipole correction. Its k-mesh is 2×2 shifted for structures and 3×3 shifted for energies, which are extrapolated from a Gaussian smearing of 0.2 eV. Each energy had a search for lower electronic states. rev-vdW-DF2's also tested for a magnet, and the other methods have spin only where it found one. In a bond or a structure the slab's atoms are marked (s) and the layer's (l), and z is from the slab's highest atom under the layer alone. Atoms count as bonded within 1.22 times the sum of their covalent radii plus 0.1 Å, and hollows of different stacking aren't told apart. Wavenumbers are with the slab held still, so by the reduced mass the stretch of a bond to one of its atoms is too low, by up to about half where that atom is much the lighter. The layer is held still too, so the stretch of a heavy atom's bond to one of its light atoms can be several times too low. The layer serves as the surface. Its atoms stay near their places in the lowest arrangement found in which all touch the slab, and none of the slab's moves by over about 1.8 Å. Each energy is taken against that layer alone. Whatever the equation names is added to the whole layer. Whether such a layer would form, or last at a process's temperature, isn't tested here.", "the_layer_alone_in_rev-vdW-DF2": {"copies_by_their_bonds": {"Mo to 3 Mo and 3 Si": 8, "Mo to 2 Mo and 2 Si": 8, "Mo to 1 Si": 8}, "contacts_of_bonding_length_between_copies": {"Mo–Mo": 80}}, "known_errors": ["Against 9 binding energies of H, O and small molecules on Ru, Rh and Ir, derived from measurements, the mean absolute error was 0.33 eV (29% of the mean size) in rev-vdW-DF2, 0.49 (43%) in r²SCAN+rVV10, 0.33 (29%) in optB88-vdW and 0.29 (25%) in RPBE. In rev-vdW-DF2, all of them were too strong. RPBE's error is mostly that of NH₃ and two alkanes, which it binds too weakly or not at all. In rev-vdW-DF2, 7 differences between them of over 0.2 eV (0.61 on average) were 25% off, and 100% had the right sign. So rev-vdW-DF2 missed our pass mark (0.2 eV and 25%, with differences under 50% off and 85% right in sign). Trends between faces are barely tested. No measured case had a halogen, a precursor or a large ligand, or was on Mo or a compound.", "That check is of clean faces. Among spectators only two values were checked, water's binding among O on Ru and CO's barrier to burning among O on Rh (with 0.44 of a layer, against the measured 0.5), and the mean absolute error was 0.18 eV (20% of the mean size) in rev-vdW-DF2, 0.33 (37%) in r²SCAN+rVV10, 0.18 (21%) in optB88-vdW and 0.27 (30%) in RPBE. These are too few for a pass.", "A lower arrangement may exist. A fragment that is no step's reactant has seldom had such a start.", "Of 161 random states and tops on covered faces, a search twice as long from another seed found one lower by over 0.1 eV for 29 (18%), by 1.12 eV at most, and only a higher one for 25. It found one for 1 of the 2 that had none.", "In 14 random cases with no spin in the narrower cells, VASP's r²SCAN+rVV10 gave the saddles' heights over their two ends within 0.008 eV of this program's on average (1.0% of their mean size), and 0.04 eV at worst."], "search": "The learned potential PET-MAD relaxed 112 starts, and then 64 changes to the lowest. The starts brought the free molecule down onto the layer, so a lower form may lie behind a barrier. Another learned potential relaxed the lowest again, with more starts. DFT relaxed 4 of the proposed structures.", "reaction": "SiHCl3(g) → SiHCl3*", "its_energy_eV": {"covered": {"rev-vdW-DF2": -1.23, "r²SCAN+rVV10": -1.39, "optB88-vdW": -1.28, "RPBE": -0.31, "range": "1.08 eV, 103% of their mean size (0.16 eV without RPBE)", "signs": "agree"}, "clean": {"rev-vdW-DF2": -0.49, "r²SCAN+rVV10": -0.52, "optB88-vdW": -0.56, "RPBE": 0.21}}, "rise_from_the_clean_face_eV": {"rev-vdW-DF2": -0.74, "r²SCAN+rVV10": -0.87, "optB88-vdW": -0.72, "RPBE": -0.51, "range": "0.36 eV, 51% of their mean size (0.15 eV without RPBE)", "signs": "agree"}, "in_rev-vdW-DF2": {"bonded": "Cl to 1 Mo (×2)", "bonded_on_the_clean_face": "H to 1 Mo", "bonds_to_the_slab_Å": {"Cl1–Mo(l)": [2.55], "Cl5–Mo(l)": [2.56]}, "own_bonds_Å": {"Cl1–Si2": 2.12, "Si2–H3": 1.49, "Si2–Cl4": 2.05, "Si2–Cl5": 2.12}, "bader_charge_e": -0.18, "bader_charges_e": {"Cl1": -0.75, "Si2": 2.63, "H3": -0.6, "Cl4": -0.72, "Cl5": -0.74}, "work_function_eV": {"the_layer_alone": 4.19, "with_it": 3.83}, "wavenumbers_cm-1": "20 29 39 59 97 108 166 196 200 379 460 522 593 661 2100", "structure_Å": "Cl1 0.00 0.00 5.06; Si2 1.50 -1.44 5.44; H3 1.36 -2.59 4.50; Cl4 1.48 -1.89 7.44; Cl5 3.32 -0.45 5.05; Mo(l) -0.17 -0.32 2.54; Mo(l) 3.23 0.06 2.54"}, "doubts": ["Some of these results are doubtful; see the notes after them."], "notes_on_the_results": {"doubts": ["In rev-vdW-DF2 3 of 4 starts of SiHCl3* didn't stay as they were. The lowest of those became SiH* + 3 Cl*, 6.63 eV below the given state, which may be short-lived.", "On PET-MAD 92 of 112 starts of SiHCl3* broke up, so it may split as it lands. Its state is only the lowest that stayed whole."]}, "run_times": ["a search for a fragment's layers with the learned potential PET-MAD (100 atoms): 3,486 s on 16 vCPUs (AMD EPYC).", "anneals by molecular dynamics, and relaxations with a learned potential, and not DFT (96 atoms): 92 s on one shared H100.", "relaxations with a learned potential, and not DFT, 2 runs (96 to 101 atoms): 1 to 16 s each on one shared H100.", "rev-vdW-DF2 relaxation of a slab in our DFT code, 8 runs (96 to 101 atoms): 214 to 2,386 s each on 16 vCPUs (AMD EPYC, Intel Xeon).", "rev-vdW-DF2 single point on a slab in our DFT code, with a search for lower electronic states, 4 runs (96 to 101 atoms): 47 to 1,168 s each on 16 vCPUs (AMD EPYC, Intel Xeon).", "a search for a fragment's poses with the learned potential PET-MAD (101 atoms): 1,414 s on 16 vCPUs (Intel Xeon).", "r²SCAN+rVV10 single point on a slab in our DFT code, with a search for lower electronic states, 2 runs (96 to 101 atoms): 383 to 589 s each on 16 vCPUs (Intel Xeon).", "optB88-vdW single point on a slab in our DFT code, with a search for lower electronic states, 2 runs (96 to 101 atoms): 114 to 127 s each on 16 vCPUs (Intel Xeon).", "RPBE single point on a slab in our DFT code, with a search for lower electronic states, 2 runs (96 to 101 atoms): 61 to 77 s each on 16 vCPUs (AMD EPYC).", "rev-vdW-DF2 force constants of an adsorbate by finite differences in our DFT code (101 atoms): 734 s on 16 vCPUs (AMD EPYC)."]}